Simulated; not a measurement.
{"series": "Binding of NH₃, to give M(II) with 5 × ammonia, at a net charge of +2", "what_changes": "the element M", "about": "These values are gathered from the members' own records, and the series may have further members that aren't given here. A pair of members is compared in the methods that have both. The methods disagree on it if two put it in opposite orders, each by more than any stated margin, and it's otherwise too close to tell if one is within that margin. Signs are counted likewise. A percentage is null where the mean size is within the margin. Agreement between methods doesn't show that they're right.", "quantities": [{"quantity": "log₁₀ K of binding, with 12 outer waters", "methods_and_checks": ["Single points in def2-TZVPD and SMD water, with any CCSD(T) in a local approximation (DLPNO) and near its basis limit, on B3LYP-D4's structures and vibrations of the lowest forms that a learned potential proposed, at 25 °C. Any CCSD(T) has ωB97M-V's outer waters. All methods share their arrangements, which scatter by about 6 kJ/mol a solute, so small differences between members may be chance. Against 553 binding constants that were measured, or follow from measured constants, ωB97M-V's values with 12 outer waters were 2.5 powers of ten off on average (50% of their mean size), with a mean error of +1.8. The other methods' average misses were: PBE0-D3(BJ) 3.3, r²SCAN-D4 2.9, CCSD(T) 2.5 (on 131). Between like-charged cases that differ only in the ion or the ligand, the 2741 changes were off by 67% of their measured mean size, and 92% of the 1754 of a power of ten or more had the right sign. Within one oxidation state, the 2708 changes were off by 67% of their measured mean size, and 92% of the 1736 of a power of ten or more had the right sign. The check of ωB97M-V, whose marks were 2 powers of ten, 50% and 85%, was missed."]}, {"quantity": "log₁₀ K of binding, with no outer waters", "methods_and_checks": ["Single points in def2-TZVPD and SMD water, with any CCSD(T) in a local approximation (DLPNO) and near its basis limit, on B3LYP-D4's structures and vibrations of the lowest forms that a learned potential proposed, at 25 °C. Each species' form was chosen by ωB97M-V, allowing for outer waters, and so needn't be its lowest without them, or in another method. Against 553 binding constants that were measured, or follow from measured constants, ωB97M-V's values with no outer waters were 9.3 powers of ten off on average (185% of their mean size), with a mean error of +9.3. The other methods' average misses were: PBE0-D3(BJ) 10.0, r²SCAN-D4 10.1, LC-ωPBE-D3(BJ) 10.4, CCSD(T) 9.1 (on 188). Between like-charged cases that differ only in the ion or the ligand, the 2741 changes were off by 121% of their measured mean size, and 93% of the 1754 of a power of ten or more had the right sign. Within one oxidation state, the 2708 changes were off by 120% of their measured mean size, and 93% of the 1736 of a power of ten or more had the right sign. The check of ωB97M-V, whose marks were 2 powers of ten, 50% and 85%, was missed."], "members": [{"member": "Mn", "note": "[Mn(NH₃)₄(H₂O)₂]²⁺ + NH₃ ⇌ [Mn(NH₃)₅(H₂O)]²⁺ + H₂O.", "ωB97M-V": 2.4, "PBE0-D3(BJ)": 2.8, "r²SCAN-D4": 2.4, "LC-ωPBE-D3(BJ)": 3.0}, {"member": "Fe", "note": "[Fe(NH₃)₄(H₂O)₂]²⁺ + NH₃ ⇌ [Fe(NH₃)₅(H₂O)]²⁺ + H₂O. Its record lists a doubt.", "ωB97M-V": 1.9, "PBE0-D3(BJ)": 2.6, "r²SCAN-D4": 2.1, "LC-ωPBE-D3(BJ)": 2.7}, {"member": "Co", "note": "[Co(NH₃)₄(H₂O)₂]²⁺ + NH₃ ⇌ [Co(NH₃)₅(H₂O)]²⁺ + H₂O.", "ωB97M-V": 2.8, "PBE0-D3(BJ)": 3.4, "r²SCAN-D4": 3.0, "LC-ωPBE-D3(BJ)": 3.6}, {"member": "Ni", "note": "[Ni(NH₃)₄(H₂O)₂]²⁺ + NH₃ ⇌ [Ni(NH₃)₅(H₂O)]²⁺ + H₂O.", "ωB97M-V": 3.3, "PBE0-D3(BJ)": 3.7, "r²SCAN-D4": 3.5, "LC-ωPBE-D3(BJ)": 3.9}, {"member": "Cu", "note": "[Cu(NH₃)₄(H₂O)₂]²⁺ + NH₃ ⇌ [Cu(NH₃)₅]²⁺ + 2 H₂O.", "ωB97M-V": 2.7, "PBE0-D3(BJ)": 3.4, "r²SCAN-D4": 2.7, "LC-ωPBE-D3(BJ)": 3.9}, {"member": "Zn", "note": "[Zn(NH₃)₄]²⁺ + NH₃ ⇌ [Zn(NH₃)₅]²⁺.", "ωB97M-V": -1.1, "PBE0-D3(BJ)": -1.1, "r²SCAN-D4": -0.7, "LC-ωPBE-D3(BJ)": -1.9, "CCSD(T)": -2.7}, {"member": "Ru", "note": "[Ru(NH₃)₄(H₂O)₂]²⁺ + NH₃ ⇌ [Ru(NH₃)₅(H₂O)]²⁺ + H₂O.", "ωB97M-V": 6.4, "PBE0-D3(BJ)": 6.8, "r²SCAN-D4": 6.9, "LC-ωPBE-D3(BJ)": 6.5, "CCSD(T)": 7.0}, {"member": "Sn", "note": "[Sn(NH₃)₄]²⁺ + NH₃ ⇌ [Sn(NH₃)₅]²⁺.", "ωB97M-V": -2.4, "PBE0-D3(BJ)": -1.9, "r²SCAN-D4": -1.9, "LC-ωPBE-D3(BJ)": -2.7, "CCSD(T)": -3.2}, {"member": "Hg", "note": "[Hg(NH₃)₄]²⁺ + NH₃ ⇌ [Hg(NH₃)₅]²⁺.", "ωB97M-V": -1.8, "PBE0-D3(BJ)": -1.6, "r²SCAN-D4": -0.9, "LC-ωPBE-D3(BJ)": -2.4, "CCSD(T)": -3.1}, {"member": "Pb", "note": "[Pb(NH₃)₄(H₂O)]²⁺ + NH₃ ⇌ [Pb(NH₃)₅]²⁺ + H₂O.", "ωB97M-V": -0.2, "PBE0-D3(BJ)": 0.4, "r²SCAN-D4": 0.1, "LC-ωPBE-D3(BJ)": 0.1, "CCSD(T)": -0.3}], "agreement": {"margin": 0.5, "all methods": {"on_each_member's_sign": {"agree": 9, "disagree": 0, "too_close_to_tell": 1}, "on_each_pair's_order": {"agree": 36, "disagree": 0, "too_close_to_tell": 9}}, "PBE0-D3(BJ) against ωB97M-V": {"on_each_member's_sign": {"agree": 9, "disagree": 0, "too_close_to_tell": 1}, "on_each_pair's_order": {"agree": 37, "disagree": 0, "too_close_to_tell": 8}, "mean_difference": 0.45, "mean_absolute_difference_as_percent_of_the_mean_size": 18.0, "mean_absolute_difference_in_changes_between_members_as_percent_of_their_mean_size": 8.0}, "r²SCAN-D4 against ωB97M-V": {"on_each_member's_sign": {"agree": 9, "disagree": 0, "too_close_to_tell": 1}, "on_each_pair's_order": {"agree": 39, "disagree": 0, "too_close_to_tell": 6}, "mean_difference": 0.32, "mean_absolute_difference_as_percent_of_the_mean_size": 12.8, "mean_absolute_difference_in_changes_between_members_as_percent_of_their_mean_size": 9.6}, "LC-ωPBE-D3(BJ) against ωB97M-V": {"on_each_member's_sign": {"agree": 9, "disagree": 0, "too_close_to_tell": 1}, "on_each_pair's_order": {"agree": 37, "disagree": 0, "too_close_to_tell": 8}, "mean_difference": 0.27, "mean_absolute_difference_as_percent_of_the_mean_size": 24.4, "mean_absolute_difference_in_changes_between_members_as_percent_of_their_mean_size": 24.4}, "CCSD(T) against ωB97M-V": {"on_each_member's_sign": {"agree": 4, "disagree": 0, "too_close_to_tell": 1}, "on_each_pair's_order": {"agree": 7, "disagree": 0, "too_close_to_tell": 3}, "mean_difference": -0.64, "mean_absolute_difference_as_percent_of_the_mean_size": 37.0, "mean_absolute_difference_in_changes_between_members_as_percent_of_their_mean_size": 29.2}}}, {"quantity": "the product's shortest bond from the centre to that ligand, in Å", "methods_and_checks": ["B3LYP-D4 in C-PCM water, with no outer waters. Each species' form was chosen by ωB97M-V, allowing for outer waters, and so needn't be its lowest without them, or in another method."], "members": [{"member": "Mn", "note": "In [Mn(NH₃)₅(H₂O)]²⁺.", "B3LYP-D4": 2.273}, {"member": "Fe", "note": "In [Fe(NH₃)₅(H₂O)]²⁺.", "B3LYP-D4": 2.217}, {"member": "Co", "note": "In [Co(NH₃)₅(H₂O)]²⁺.", "B3LYP-D4": 2.171}, {"member": "Ni", "note": "In [Ni(NH₃)₅(H₂O)]²⁺.", "B3LYP-D4": 2.125}, {"member": "Cu", "note": "In [Cu(NH₃)₅]²⁺.", "B3LYP-D4": 2.066}, {"member": "Zn", "note": "In [Zn(NH₃)₅]²⁺.", "B3LYP-D4": 2.102}, {"member": "Ru", "note": "In [Ru(NH₃)₅(H₂O)]²⁺.", "B3LYP-D4": 2.114}, {"member": "Sn", "note": "In [Sn(NH₃)₅]²⁺.", "B3LYP-D4": 2.339}, {"member": "Hg", "note": "In [Hg(NH₃)₅]²⁺.", "B3LYP-D4": 2.352}, {"member": "Pb", "note": "In [Pb(NH₃)₅]²⁺.", "B3LYP-D4": 2.494}]}]}